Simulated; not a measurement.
{"formula": "Zr2Cr4Ga3N3", "space_group": "C2/c", "property": "magnetic ground state among collinear orders", "method": {"name": "r²SCAN", "program": "dft", "known_error": "On metals of V to Ni other than oxides and halides in our tests, it told rightly whether a magnet has a net moment or is an antiferromagnet in 82 of 96, made strong magnets' net moments 14% too large on average, and gave moments to 13 of 22 that have no magnetic order. Its competing phases and elements may have used any of our builds. Put on one zero, their energies agreed within 0.13 meV per atom in nine of ten, but about one magnetic run in fifty ended in another state."}, "notes": ["The moments are spins alone, and a site's is that within a sphere whose radius is about 0.4 of its atom's shortest bond.", "A label such as Cr1 counts that element's sites, in the structure's order.", "Plain r²SCAN's moments in the antiferromagnetic metals that we tested were about right where the measured ones are large, but 1 to 2 μB too high where those are about 2 μB or less. Plain r²SCAN also gives moments, small or large, to many metals that have no magnetic order."], "caution": "Some of these results are doubtful; see the notes after them.", "structure": {"cell": {"a": 8.956, "b": 5.182, "c": 13.219, "beta": 103.14}, "sites": [["Zr", "8f", 0.0445, 0.0835, 0.8832], ["Cr", "8f", 0.1086, 0.4168, 0.0777], ["Cr", "8f", 0.2247, 0.4155, 0.4223], ["Ga", "4e", 0, 0.4393, 0.25], ["Ga", "8f", 0.2386, 0.1554, 0.2493], ["N", "4c", 0.25, 0.25, 0], ["N", "8f", 0.0826, 0.2483, 0.5]], "relaxed_in": "r²SCAN", "starting_structure": "a calculated one from the Open Quantum Materials Database"}, "values": {"magnetic_order": "antiferromagnetic", "kind_of_order_is_decided_in_this_method": true, "net_moment_μB_per_formula_unit": 0.0, "site_moments_μB": {"Zr": [0.1, -0.1], "Cr1": [1.79, -1.79], "Cr2": [1.8, -1.8]}, "list_of_orders": [{"order": "spins opposed in all of the Cr1–Cr2 pairs at 2.76 Å, none of the Cr1–Cr1 pairs at 2.77 Å, none at 4.06 Å, none of the Cr2–Cr2 pairs at 4.07 Å and all of the Cr1–Cr2 pairs at 4.08 Å (2.2 μB on Cr)", "energy_meV_per_magnetic_atom": 0}, {"order": "spins opposed in none of the Cr1–Cr2 pairs at 2.76 Å, all of the Cr1–Cr1 pairs at 2.77 Å, all at 4.06 Å, all of the Cr2–Cr2 pairs at 4.07 Å and none of the Cr1–Cr2 pairs at 4.08 Å (2.2 μB on Cr)", "energy_meV_per_magnetic_atom": 4.8}, {"order": "spins opposed in 3/4 of the Cr1–Cr2 pairs at 2.76 Å, half of the Cr1–Cr1 pairs at 2.77 Å, half at 4.06 Å, none of the Cr2–Cr2 pairs at 4.07 Å and 3/4 of the Cr1–Cr2 pairs at 4.08 Å (2.1 to 2.4 μB on Cr)", "energy_meV_per_magnetic_atom": 21}, {"order": "the ground state's order (spins opposed in all of the Cr1–Cr2 pairs at 2.76 Å, all of the Cr1–Cr1 pairs at 2.77 Å, all at 4.06 Å, all of the Cr2–Cr2 pairs at 4.07 Å and all of the Cr1–Cr2 pairs at 4.08 Å)", "energy_meV_per_magnetic_atom": 32}]}, "ground_state": {"method": "r²SCAN", "program": "dft", "energy_above_hull_meV_per_atom": 90}, "notes_on_the_results": {"notes": ["By their coarse meshes of k-points, the list's energies can be several meV off.", "Spins are opposed in all of the Cr1–Cr1 pairs at 2.63 Å and in all of the Cr2–Cr2 pairs at 2.64 Å. The spins form alternating (001) layers, 2.0 to 4.4 Å apart. The pairs that N bridges at over 140° are Cr–N–Cr at 3.97 Å (179°) and 4.00 Å (180°), all opposed.", "This is the lowest state found from 53 collinear starts. The list's distances and energies, per Cr, are from rougher runs with fewer k-points, on the structure relaxed from parallel spins. With the two compared states relaxed and with the full k-points, this state lies 18.4 meV per Cr below the state that parallel spins led to. The order that is lowest in the list ends 18.4 meV per Cr above this one. Some spins of a parallel start turned over by themselves, so there is no relaxed parallel state to compare with. The list leaves out further states, from +22 up.", "This order ends lower than in the list, after a relaxation that strains the crystal by up to 2.3% and shifts atoms by up to 0.08 Å."]}}